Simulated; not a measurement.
{"formula": "NdBi2O4Br", "space_group": "P4/mmm", "property": "point defect", "of": {"defect": "Zr on Nd's site"}, "method": {"name": "HSE06 supercell at one k-point, with the atoms held where r²SCAN left them after a search in PBEsol, and corrected for its size", "program": "VASP 6.6.1, with our DFT code for the band gap and the permittivities, and pydefect 0.10.1 for the correction"}, "notes": ["Charges from +1 to −1 were calculated, in a supercell of 64 atoms whose images lie 11.2 Å apart. There, at one mean-value k-point, away from Γ, VASP relaxed nine defect structures with PBEsol, and then, with r²SCAN, the best at each charge that the defect held. A relaxation stops, often at its first step in the second functional, once it is predicted to gain under 4 meV more in the first or 8 meV in the second, and that gain is counted. One that runs out of steps may have up to 50 meV left. The size correction (after Kumagai and Oba) uses a static permittivity of 15 to 35 by axis.", "Only the nearest neighbours are listed, so longer bonds may be left out.", "A shallow level's depth isn't the hybrid's own, since the model takes its mass and permittivity from the study in r²SCAN.", "The remaining notes are on the crystal's structure and ground state.", "Nd is calculated as trivalent, with its 4f electrons held in the core, so their moment and levels are left out. Its PAW file is pslibrary's, regenerated with an added f projector that was set by agreement with VASP.", "The gap in r²SCAN is typically 20 to 30% too narrow, by our tests.", "With spin–orbit coupling a gap in r²SCAN is usually too narrow, so it needn't be nearer the real one than the gap without.", "The ground state's values with spin–orbit coupling are our DFT code's without it, plus the changes that VASP finds in r²SCAN, since our DFT code can't add it with our PAW files that hold 4f electrons in the core."], "caution": "Some of these results are doubtful; see the notes after them.", "structure": {"cell": {"a": 3.945, "c": 9.344}, "sites": [["Nd", "1a", 0, 0, 0], ["Bi", "2h", 0.5, 0.5, 0.272], ["O", "4i", 0, 0.5, 0.1571], ["Br", "1b", 0, 0, 0.5]], "relaxed_in": "r²SCAN", "starting_structure": "a measured one from the Crystallography Open Database"}, "values": {"host_band_gap_eV": 2.14, "stable_charges": [1, 0], "further_charges_may_be_stable": true, "transition_levels": [{"charges": "+1/0", "above_valence_band_eV": 2.14, "below_conduction_band_eV": 0.0, "kind": "shallow donor"}]}, "ground_state": {"method": "r²SCAN", "program": "our DFT code", "energy_above_hull_meV_per_atom": 0, "magnetic_order_without_4f_moments": "none"}, "notes_on_the_results": {"notes": ["VASP then ran HSE06 on two of the defect's structures and on the perfect cell, with the atoms held. Those are the states that were stable in r²SCAN or might become so, with any other spin that lay lowest in PBEsol but that neither of the two could hold, and the hybrid hasn't tested any other charge. The valence-band top is the perfect cell's highest level, moved by r²SCAN's step from its k-point to the true top, and the gap of 2.1 eV is HSE06's by our DFT code. These values leave out spin–orbit coupling, which narrows the ground state's gap by 0.17 eV. The 4f electrons of Nd are held in the core, so any band edge, level or trapping that they would bring is left out.", "As the Fermi level rises through the gap, the defect's charge goes from +1 to 0. (+1/0) is shallow: no deeper state of its electron was found, and a hydrogen-like model with a calculated band mass of 0.28 free-electron masses binds it by under 0.01 eV. No negative state was found to be stable in the gap.", "Counting from the valence-band top, the study from r²SCAN's energies, in the same gap, has (+1/0) shallow, under 0.01 eV from the conduction-band bottom by a hydrogen-like model.", "At a charge of +1, it has 8 O at 2.28 Å, where Nd had 8 O at 2.46 Å.", "In HSE06 some of the charge is in a band at a charge of 0, so that state is left out.", "Where Zr has a partly filled d or f shell, its levels are less sure, since its structures and spins come from semilocal functionals, and a hybrid too can misplace such a shell. At a charge of −1 the extra electrons spread widely from each of the search's usual starting structures that settled in PBEsol, whose conduction band lies too low. So three distorted starting structures were relaxed again at a k-point where that band lies 1.07 eV higher. None gave a settled structure with those electrons localised in the gap. A DX centre isn't ruled out.", "These further numbers aren't settled. A state at a charge of 0 isn't counted, since some of the charge is in a band. If it is counted, then by HSE06's own states, at +1 and 0, (+1/0) lies 0.54 eV inside the conduction band. The energy of so spread an electron depends on the cell. At its one k-point, the perfect crystal's lowest empty level lies 0.70 eV above the conduction-band bottom, and the electron gains up to 0.11 eV by exchange with itself.", "The remaining notes are on the crystal's structure and ground state.", "The ground state's band edges weren't searched for again with spin–orbit coupling, so its gap with that may be too wide."], "on_the_method": {"known_error": "Twenty donors' levels were 0.13 eV from measured ones on average, but the eight deeper than 0.1 eV were 0.3 off and the worst 1.2."}}, "run_times": {"this_property": ["Our DFT code, r²SCAN single point, 2 runs (8 atoms): 5 s (64 k-points) and 6 s (256 k-points) on 4 vCPUs (Intel Xeon).", "Our DFT code, HSE06 single point with band energies (8 atoms, 64 k-points, bands at 1 k-point): 20 s on 16 vCPUs (Intel Xeon).", "Our DFT code, r²SCAN single point with band energies (8 atoms, 128 k-points, bands at 4 k-points): 5 s on 4 vCPUs (AMD EPYC).", "Our DFT code, r²SCAN DFPT Γ-point phonons, permittivity and Born charges with their ground state (8 atoms, 100 k-points, 400-point k-mesh for the field's response in a reduced basis, 1,176-point k-mesh for the sum of the electric susceptibility): 61 s on 16 vCPUs (AMD EPYC).", "pydefect, finite-size charge corrections, 9 runs: 2 to 3 s each on 4 vCPUs (Intel Xeon), summing to 20 s.", "Its runs, timed or not, include those on the perfect crystal, and the semilocal search for the defect's structures."]}}